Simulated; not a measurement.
{"formula": "LaAg2As2", "space_group": "I4/mmm", "property": "Bader charges", "method": {"name": "r²SCAN, with Bader's analysis of the density", "program": "our DFT code", "known_error": "In our tests on over 100 crystals, our DFT code's and VASP's mean charges of an element differed by 0.01 e in the median, and by about 0.3 e at most, in perchlorates, where our DFT code's match a calculation with all the electrons."}, "notes": ["A Bader charge is not an oxidation state: in a salt it's usually smaller, and in an alloy it also counts how the atoms share the space.", "Our own script averages the atoms' charges, and gives any maximum of the density on a bond between two like atoms of a non-metal or metalloid to those atoms.", "Electrons between the atoms, as in an electride, count as an atom's unless the density has a maximum there."], "values": {"mean_charges_e": {"La": 1.64, "Ag": 0.01, "As": -0.83}, "mean_basin_volumes_Å3": {"La": 22.8, "Ag": 19.1, "As": 23.6}}, "structure": {"cell": {"a": 4.154, "c": 12.541}, "sites": [["La", "2a", 0, 0, 0], ["Ag", "4d", 0, 0.5, 0.25], ["As", "4e", 0, 0, 0.3908]], "relaxed_in": "r²SCAN", "starting_structure": "a calculated one from the Alexandria database"}, "ground_state": {"method": "r²SCAN", "program": "our DFT code", "energy_above_hull_meV_per_atom": 122, "magnetic_order": "none"}, "run_times": {"this_property": ["Our DFT code, r²SCAN single point with Bader charges (5 atoms, 800 k-points): 11 s on 4 vCPUs (AMD EPYC)."]}}